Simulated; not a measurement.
{"formula": "Ti3GeC2", "space_group": "P6_3/mmc", "property": "the elastic constants, and the bulk, shear and Young's moduli", "method": {"name": "small strains, starting from the crystal as relaxed in r²SCAN+D4", "program": "our DFT code", "run_in": "r²SCAN+D4", "as_run": ["Our DFT code strained the relaxed crystal, in r²SCAN+D4."], "in_general": "The cell is strained slightly along each independent direction, its atoms are relaxed, and the elastic constants are read from the stresses, in the ground state's own method and magnetic order. The moduli are Hill's means for a dense polycrystal at 0 K. They say how a perfect crystal gives at first, and nothing of when it yields or breaks. Our DFT code, VASP or ABINIT gives the forces and stresses, and our own scripts fit the constants to them. Outside our DFT code they also relax the atoms, and they correct VASP's stress for its cutoff."}, "notes": ["Our DFT code strained the relaxed crystal, in r²SCAN+D4."], "values": {"bulk_modulus_in_GPa": 191, "shear_modulus_in_GPa": 140, "Young's_modulus_in_GPa": 338}, "structure": {"cell": {"a": 3.083, "c": 17.759}, "sites": [["Ti", "2a", 0, 0, 0], ["Ti", "4f", "1/3", "2/3", 0.1329], ["Ge", "2b", 0, 0, 0.25], ["C", "4f", "1/3", "2/3", 0.572]], "relaxed_in": "r²SCAN+D4", "starting_structure": "a calculated one from the Materials Project"}, "notes_on_the_results": {"notes": ["Elastic constants in GPa (atoms relaxed under strains of about 2%, x along a and y in the plane of a and b): C₁₁ = 383, C₁₂ = 98.5, C₁₃ = 100, C₃₃ = 357, C₄₄ = 143.", "A polycrystal, by Hill's mean: bulk modulus 191 GPa, shear modulus 140 GPa, Young's modulus 338 GPa, Poisson's ratio 0.21.", "A scan of these strained cells with the program dftd4 found no sharp step in D4."]}, "run_times": {"this_calculation": ["Our DFT code, r²SCAN+D4 relaxation in a fixed cell for the elastic constants, 5 runs (12 atoms, 1,936 k-points): from 27 s (3 steps) to 5.2 min (4 steps) on 16 vCPUs, summing to 8.8 min.", "dftd4, D4 dispersion coefficients under strain (12 atoms): 1 s on 4 vCPUs (AMD EPYC).", "Together these used 2.3 vCPU-hours."]}}